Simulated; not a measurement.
{"reaction": "SiH3(NEt2) → SiH3 + NEt2", "what": "Loss of NEt2 from (diethylamino)silane as a radical, in the gas", "ligands": {"NEt2": "diethylamido"}, "about": "Each species is calculated as one uncharged molecule in vacuum, in its lowest form found, whatever its form in a real solid, liquid or vapour. Molecules are chosen to fill series, and some have never been made.", "series": ["Loss of NEt2 from MH3(NEt2) as a radical, in the gas", "Loss of X from SiH3X as a radical, in the gas", "Loss of NEt2 from Si(NEt2)Z3 as a radical, in the gas", "Loss of NEt2 from Si(NEt2)ₙH₄₋ₙ as a radical, in the gas"], "method": {"program": "The DFT code, in Gaussian basis sets, with all electrons and scalar relativity (X2C).", "structures": "Shapes, conformers and spins were searched with the learned potential OrbMol-v2. The lowest few of each spin were then relaxed in PBE0-D3(BJ), which also gave the harmonic vibrations. That used x2c-TZVPPall on C and H, and the energies' basis on other atoms.", "energies": "Single points on those structures, each with a search for lower electronic states, in x2c-TZVPPall (quadruple zeta from K on) with added diffuse functions, and with no counterpoise correction. Open shells are unrestricted, and so is a singlet where that lowers it. Each species has the spin that is lowest in ωB97M-V, which is the main method. ωB97M(2) is a double hybrid.", "CCSD(T)": "On restricted Hartree–Fock orbitals, in x2c-TZVPPall, plus MP2's change on going to x2c-QZVPPall with added diffuse functions. Hf to Hg instead have cc-pwCVTZ-PP and cc-pwCVQZ-PP, with core potentials. The valence is correlated, with any shells just under it, and the rest is frozen. It isn't extrapolated to a complete basis.", "thermal_terms": "An ideal gas at 1 bar, of rigid rotors with PBE0-D3(BJ)'s unscaled harmonic vibrations. The entropy of modes under about 100 cm⁻¹ is damped by Grimme's formula. Only one conformer counts, so entropies and free energies of floppy molecules are rough. All the methods share these terms, and the spin–orbit shift.", "charges_and_bond_orders": "Intrinsic charges and spin populations come from the DFT code's own form of intrinsic atomic orbitals, and bond orders are Wiberg–Mayer indices in similar orbitals.", "spin_orbit_coupling": "Only degenerate radicals' first-order lowering is counted, from their PBE0 orbitals, or for a free atom from the DFT code's built-in PBE atom."}, "check_against_measurements": "This reaction counts as unchecked, as the check had too few cases like it. On 36 measured main-group bond enthalpies (nearly all to H, halogens or alkyls, and none of them to Ga or In), ωB97M-V is off by a mean of 10 kJ/mol (3.1%), and passes the marks that were set beforehand.", "check_of_the_search": "Of 139 random reactions that were searched again, with 2.5 times the effort and other random starts, 0 of 263 species and 2 of 32 saddles came out over 4 kJ/mol lower. The largest fall in a barrier was 41 kJ/mol (13%). The reaction enthalpies moved by a mean of 0.1 kJ/mol (0.04%). That leaves out 1 whose repeat hadn't ended.", "products_less_reactants": {"enthalpy_at_298_K_kJ_per_mol": {"ωB97M-V": 370.6, "PBE0-D3(BJ)": 347.7, "r²SCAN-D4": 331.2, "ωB97M(2)": 373.8, "CCSD(T)": 369.5}, "agreement": "The 5 values agree on its sign. They span 43 kJ/mol, or 12% of ωB97M-V's.", "its_parts_kJ_per_mol": {"ωB97M-V electronic energy": 389.0, "spin–orbit shift": 0.0, "PBE0-D3(BJ) zero-point energy": -23.3, "heating to 298 K": 4.9}, "PBE0-D3(BJ)_entropy_at_298_K_J_per_mol_K": 165, "ωB97M-V_Gibbs_energy_at_1_bar_kJ_per_mol": {"298 K": 321, "500 K": 287, "700 K": 253}, "D3(BJ)_dispersion's_part_of_PBE0's_value_kJ_per_mol": 13.7}, "the_broken_bond_in_PBE0-D3(BJ)": {"ligand": "NEt2", "distances_Å": {"Si–N": 1.716}, "bond_order": 0.9, "relaxed_force_constant_N_per_m": 422, "ligand's_intrinsic_charge_e": -0.33, "ligand's_Bader_charge_e": -0.77, "electronic_energy_to_part_the_unrelaxed_fragments_kJ_per_mol": 384, "their_relaxation_afterwards_kJ_per_mol": {"the rest": -2, "the ligand": -18}}, "ceilings_on_the_rate": {"method": "A rough ceiling, as no path was searched: the equilibrium constant, times the rate at which the two products would rejoin if every collision of hard spheres 5 Å across did so, and at most kT/h. A barrier to rejoining, a change of spin or the need to line up makes the real rate lower, perhaps by powers of ten. It's the forward rate alone, in the high-pressure limit, so a small molecule at a reactor's pressure can be far slower, and a surface far faster. The rates aren't checked against measurements, and an error of 10 kJ/mol changes one 8-fold at 300 °C. The methods share their entropies, whose error can be tenfold too, and isn't in the spread.", "200 °C": {"log10_of_the_rate_per_s": {"ωB97M-V": -22.3, "PBE0-D3(BJ)": -19.7, "r²SCAN-D4": -17.9, "ωB97M(2)": -22.6, "CCSD(T)": -22.2}, "spread_across_methods_in_powers_of_ten": 4.7, "in_ωB97M-V": {"set_by": "the products' parting", "ΔH_kJ_per_mol": 371, "log10_of_the_prefactor_of_exp(−ΔH/RT)_per_s": 18.6}}, "300 °C": {"log10_of_the_rate_per_s": {"ωB97M-V": -15.2, "PBE0-D3(BJ)": -13.1, "r²SCAN-D4": -11.6, "ωB97M(2)": -15.4, "CCSD(T)": -15.0}, "spread_across_methods_in_powers_of_ten": 3.9, "in_ωB97M-V": {"set_by": "the products' parting", "ΔH_kJ_per_mol": 370, "log10_of_the_prefactor_of_exp(−ΔH/RT)_per_s": 18.6}}, "400 °C": {"log10_of_the_rate_per_s": {"ωB97M-V": -10.2, "PBE0-D3(BJ)": -8.4, "r²SCAN-D4": -7.1, "ωB97M(2)": -10.4, "CCSD(T)": -10.1}, "spread_across_methods_in_powers_of_ten": 3.3, "in_ωB97M-V": {"set_by": "the products' parting", "ΔH_kJ_per_mol": 369, "log10_of_the_prefactor_of_exp(−ΔH/RT)_per_s": 18.5}}}, "species": [{"species": "SiH3(NEt2)", "name": "(diethylamino)silane", "formula": "C4H13NSi", "spin": "singlet", "starts_relaxed": {"by the learned potential": 32, "by DFT, until clearly higher": 3}, "in_PBE0-D3(BJ)": {"bonds_to_the_centre": [{"ligand": "H", "count": 2, "distances_Å": {"Si–H": 1.486}, "bond_order": 0.94, "relaxed_force_constant_N_per_m": 279, "ligand's_intrinsic_charge_e": -0.14}, {"ligand": "H", "count": 1, "distances_Å": {"Si–H": 1.497}, "bond_order": 0.89, "relaxed_force_constant_N_per_m": 264, "ligand's_intrinsic_charge_e": -0.17}, {"ligand": "NEt2", "count": 1, "distances_Å": {"Si–N": 1.716}, "bond_order": 0.9, "relaxed_force_constant_N_per_m": 422, "ligand's_intrinsic_charge_e": -0.33}], "angles_degrees": {"H–Si–H": [107, 111], "H–Si–N": [108, 116]}, "centre's_charge_e": {"intrinsic": 0.78, "Bader": 2.83}, "dipole_moment_D": 1.19, "highest_filled_level_eV": -6.34, "orbital_gap_eV": 6.12, "zero_point_energy_kJ_per_mol": 431.2, "entropy_at_298_K_J_per_mol_K": 389, "strongest_harmonic_infrared_bands_[cm⁻¹,km/mol]": [[972, 349], [1232, 136], [2149, 175], [2213, 217], [3125, 86]], "atoms_Å": "Si 0.000 0.000 0.000; H 1.128 -0.502 -0.828; H -1.266 -0.701 -0.338; H -0.195 1.442 -0.351; C 2.005 1.199 2.777; C 1.722 -0.152 2.136; N 0.367 -0.321 1.645; C -0.693 -0.312 2.636; C -0.598 -1.451 3.636; H 1.388 1.362 3.662; H 1.808 2.013 2.076; H 3.050 1.262 3.088; H 2.402 -0.301 1.293; H 1.956 -0.949 2.850; H -0.728 0.644 3.178; H -1.646 -0.389 2.105; H -1.461 -1.437 4.306; H -0.575 -2.414 3.122; H 0.296 -1.376 4.257"}}, {"species": "SiH3", "name": "silyl radical", "formula": "H3Si", "spin": "doublet", "⟨S²⟩_in_ωB97M-V": 0.751, "starts_relaxed": {"by the learned potential": 16, "by DFT, until clearly higher": 3}, "in_PBE0-D3(BJ)": {"bonds_to_the_centre": [{"ligand": "H", "count": 3, "distances_Å": {"Si–H": 1.485}, "bond_order": 0.98, "relaxed_force_constant_N_per_m": 282, "ligand's_intrinsic_charge_e": -0.1}], "angles_degrees": {"H–Si–H": [111]}, "centre's_charge_e": {"intrinsic": 0.3, "Bader": 2.0}, "centre's_intrinsic_spin_population": 1.01, "dipole_moment_D": 0.01, "highest_filled_level_eV": -6.4, "orbital_gap_eV": 3.84, "zero_point_energy_kJ_per_mol": 55.4, "entropy_at_298_K_J_per_mol_K": 217, "strongest_harmonic_infrared_bands_[cm⁻¹,km/mol]": [[746, 54], [925, 114], [2195, 7], [2235, 209]], "atoms_Å": "Si 0.000 0.000 0.000; H 1.078 -0.775 -0.666; H 0.330 1.447 0.047; H -0.283 -0.531 1.358"}}, {"species": "NEt2", "name": "diethylaminyl radical", "formula": "C4H10N", "smiles": "CC[N]CC", "spin": "doublet", "⟨S²⟩_in_ωB97M-V": 0.754}], "run_times": ["search over shapes, conformers and spins, with the learned potential OrbMol-v2, 3 runs (4 to 19 atoms): 11 to 46 s each on 4 vCPUs (AMD EPYC).", "PBE0-D3(BJ) relaxations and vibrations, in the DFT code (19 atoms): 48 s on 8 vCPUs (AMD EPYC).", "single points in four functionals, with PBE0's charges and bond orders, in the DFT code (19 atoms): 47 s on 8 vCPUs (AMD EPYC).", "PBE0-D3(BJ) relaxations and vibrations, in the DFT code, 2 runs (4 to 15 atoms): 10 to 48 s each on 4 vCPUs (AMD EPYC).", "single points in four functionals, with PBE0's charges and bond orders, in the DFT code, 2 runs (4 to 15 atoms): 11 to 64 s each on 4 vCPUs (AMD EPYC).", "CCSD(T) in a triple-zeta basis, and MP2 in a quadruple-zeta one, in the DFT code, 2 runs (15 to 19 atoms): 98 to 129 s each on 16 vCPUs (AMD EPYC).", "CCSD(T) in a triple-zeta basis, and MP2 in a quadruple-zeta one, in the DFT code (4 atoms): 4 s on 4 vCPUs (AMD EPYC).", "PBE0-D3(BJ) single points of the two unrelaxed fragments, in the DFT code (15 atoms): 4 s on 4 vCPUs (AMD EPYC)."]}